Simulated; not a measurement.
{"formula": "Tl3SbBr6", "space_group": "P4_2/m", "property": "refractive index and optical absorption", "method": {"name": "r²SCAN+rVV10 by independent particles, moved to HSE06's gap, without excitons, local fields, phonons or spin–orbit coupling", "program": "dft", "known_error": "In our tests on 54 crystals with direct gaps over 1.2 eV, it missed the refractive index measured below the gap by 3% on average, while Abbe numbers were about a quarter too high, and absorption near the edge was often only half the measured."}, "notes": ["The onsets share the error of HSE06's gap. In our tests on ten halides of Tl or Pb, HSE06 without spin–orbit coupling missed the measured gap by 0.3 eV on average, either way.", "In our tests on five halides of Tl or Pb, HSE06's gap with the coupling was 0.4 to 1.0 eV narrower than the measured one.", "The remaining notes are on the crystal's structure and ground state.", "Without spin–orbit coupling, the gap in r²SCAN+rVV10 of a halide of Tl or Pb is typically about 10% too narrow.", "With spin–orbit coupling a gap in r²SCAN+rVV10 is usually too narrow, so it needn't be nearer the real one than the gap without."], "caution": "Some of these results are doubtful; see the notes after them.", "values": {"refractive_index_at_long_wavelengths": 2.4, "electronic_permittivity": 5.76, "refractive_index_at_589_nm": 2.61, "refractive_index_at_589_nm_by_polarisation": {"across c": 2.63, "along c": 2.57}, "birefringence_at_long_wavelengths": 0.053, "birefringence_at_589_nm": 0.06, "abbe_number": 7.1, "onset_of_direct_absorption_at_1_per_μm_eV": 2.87, "onset_above_band_gap_eV": 0.24, "onset_of_direct_absorption_at_10_per_μm_eV": 3.03, "direct_absorption_at_589_nm_per_μm": 0, "efficiency_of_an_ideal_solar_cell_0.5_μm_thick_by_direct_absorption_percent": 5.5}, "structure": {"cell": {"a": 9.213, "c": 7.619}, "sites": [["Tl", "2a", 0, 0, 0], ["Tl", "4j", 0.4121, 0.2313, 0], ["Sb", "2c", 0, 0.5, 0], ["Br", "4j", 0.2973, 0.5664, 0], ["Br", "8k", 0.0659, 0.2943, 0.2569]], "relaxed_in": "r²SCAN+rVV10", "starting_structure": "a guess, made by putting other elements into another crystal's structure, and relaxing or resizing it with learned potentials"}, "ground_state": {"method": "r²SCAN+rVV10", "program": "dft", "energy_above_hull_meV_per_atom": 1, "magnetic_order": "none"}, "notes_on_the_results": {"notes": ["Every transition is moved up by 0.37 eV, which makes the least direct gap 2.85 eV, as in HSE06. The band gap in HSE06 is 2.63 eV, and without phonons nothing is absorbed between the two.", "The transition across r²SCAN+rVV10's least direct gap, at X, is allowed: its Kane energy 2|p|²/m is 2.5 eV, as a mean over polarisations (3.8 across c and 0.00 along c).", "The polarisations' onsets lie close together: their spread, from where one reaches 1 per μm to where all do, is 0.07 eV.", "Up to 10 eV, the mean ε₂, smoothed, has peaks of 5.6 at 3.3 eV and 8.6 at 5.1 eV.", "Sunlight (AM1.5G) offers 4.7 mA/cm² above the band gap of 2.63 eV, of which a film 500 nm thick on a mirror, with no reflection at its front, absorbs 2.6. With only the radiative loss of a perfect absorber with that gap, a film's efficiency would be 5.5%.", "Spin–orbit coupling, which is left out, narrows the least direct gap by 0.37 eV, and may move the onsets by as much. The Abbe number would be lower, with the edge so near to blue light. A solar cell's efficiency could be far from this one.", "The remaining notes are on the crystal's structure and ground state.", "Learned potentials relaxed some other structures of this formula and put them higher, and DFT didn't calculate them, so one may still be lower."]}, "run_times": {"this_property": ["HSE06 single point with band energies (20 atoms, 3×3×3 k-mesh, bands at 6 k-points): 1.9 min on 32 vCPUs (AMD EPYC).", "r²SCAN+rVV10 single point with independent-particle optics, 2 runs (20 atoms, 36 k-points): 53 s (1 k-point for the optics, 39 empty bands) and 14 min (112 empty bands) on 4 vCPUs (Intel Xeon).", "Together these used 2.0 vCPU-hours."]}}